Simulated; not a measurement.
{"formula": "InAl3As4", "space_group": "P-43m", "property": "a dopant's or impurity's charge states, levels and formation energy", "of": {"defect": "Li on Al's site"}, "series": ["Guests on Al's site in InAl3As4 (P-43m)", "Li on Al's site in different crystals"], "results": {"r²SCAN": {"method": {"name": "r²SCAN supercell at one k-point, searched from several starting structures in PBEsol, corrected for its size, and set against HSE06's band edges, with the energies of the states that are stable or nearly so from a larger supercell of 96 atoms", "program": "VASP 6.6.1 for the supercells and the alignment of the band edges, and our DFT code for the host's permittivities, gap in HSE06 and competing phases, with our own scripts for the search, the relaxations and the size correction", "known_error": "As it's run here, against 16 measured levels of s and p elements on a site (12 in Si or Ge), this method was 0.09 eV off on average, or 7% of the gap (34% at worst), where guessing mid-gap is 31% off. That passed our mark. It gave no value for 2 more. The tests of the method as it's run here weren't blind: the calculation, and our rules for which values count, were refined after results on those cases had been seen, though nothing was fitted to them. Localised holes have come out as much as 0.8 eV too deep, which for Zn in Ga₂O₃ was 108% of the measured depth. Formation energies were checked only for 8 interstitial 3d metals in Si, and were 0.43 eV (16%) from measured ones on average, and mostly too low.", "formation_energies": "They are VASP's, all lowered by 0.01 eV, which is our DFT code's difference from it on single points at a charge of −2, each with its own elements. That is because VASP's PAW files here are lighter."}, "values": {"host_band_gap_in_HSE06_eV": 2.15, "stable_charges": [0, -1, -2], "transition_levels": [{"charges": "0/-1", "above_valence_band_eV": null, "below_conduction_band_eV": null}, {"charges": "-1/-2", "rests_on": "the carrier's orbital in the distorted cell without it, which avoids self-interaction", "above_valence_band_eV": 0.75, "below_conduction_band_eV": 1.4, "kind": "hole localised at the defect"}], "formation_energy_with_fermi_level_at_valence_band_top_eV": {"+2": 2.42, "0": 2.27, "-1": 2.44, "-2": 3.19}, "formation_energy_with_fermi_level_in_mid_gap_eV": 1.04, "growth_for_these_energies": {"favours_the_defect": "most", "chemical_potentials_from_elements_at_0_K_eV": {"Li": -1.24, "Al": -1.24}, "in_equilibrium_with": ["the phases into which the crystal would decompose, in its place", "solid LiAs₇ (structure by analogy)", "solid AlAs from the Materials Project", "solid Li₃AlAs₂ (structure from our own calculations)"]}, "unpaired_electrons": {"0": 2, "-1": 1, "-2": 0}}, "bader_charges": {"method": "Bader's partition of r²SCAN's density in our DFT code, on VASP's structures and spins, in units of e. They are usually much smaller than formal charges.", "by_the_cell's_charge": {"0": {"guest": 0.86, "atom_that_it_replaces": 2.09, "nearest_neighbours": [{"element": "As", "count": 4, "mean_charge": -1.52, "in_the_perfect_crystal": -1.78}]}, "−2": {"guest": 0.85, "atom_that_it_replaces": 2.09, "nearest_neighbours": [{"element": "As", "count": 4, "mean_charge": -1.7, "in_the_perfect_crystal": -1.78}]}}}, "second_code": {"method": "Our DFT code repeated the stable states in r²SCAN as single points on VASP's structures and spins, with its own PAW files and its own energies of the elements. It then searched each for a lower electronic state, with the spin free and the atoms held. The structures, the band edges, any change in a larger supercell and any hydrogen-like estimate are taken from the first calculation, so those aren't checked. For a localised carrier only the closed shell at its structure was repeated, since its energy is taken from that.", "levels_above_valence_band": {"(−1/−2)": {"VASP_eV": 0.75, "dft_eV": 0.73, "difference_as_percent_of_the_gap": -0.7}}, "formation_energy_from_the_elements_in_mid_gap": {"VASP_eV": 1.05, "dft_eV": 1.04, "difference_as_percent": -0.5}, "search_by_charge": {"0": "It found no state more than 0.05 eV lower.", "−2": "It found no state more than 0.05 eV lower."}}}, "HSE06": {"method": {"name": "HSE06 supercell at one k-point, with the atoms relaxed from where r²SCAN left them after a search in PBEsol, and corrected for its size, with r²SCAN's changes of energy in a larger supercell of 96 atoms", "program": "Our DFT code, after the semilocal runs in VASP 6.6.1, with our own scripts for the search, the relaxations and the size correction", "known_error": "As it's run here, against 18 measured levels of s and p elements on a site (13 in Si or Ge), this method was 0.08 eV off on average, or 9% of the gap (36% at worst), and mostly too high, where guessing mid-gap is 32% off. That passed our mark. The tests of the method as it's run here weren't blind: the calculation, and our rules for which values count, were refined after results on those cases had been seen, though nothing was fitted to them. It usually binds a localised hole less deeply than the study in r²SCAN does."}, "values": {"host_band_gap_eV": 2.15, "stable_charges": [0, -1, -2], "further_charges_may_be_stable": true, "transition_levels": [{"charges": "0/-1", "above_valence_band_eV": 0.34, "below_conduction_band_eV": 1.81, "doubt": "Its hole may be widely spread, which in so small a cell makes it too deep"}, {"charges": "-1/-2", "above_valence_band_eV": 0.6, "below_conduction_band_eV": 1.55}], "capture_of_a_carrier": {"charge_before": -1, "captures": "electron", "zero_phonon_line_eV": 1.55, "relaxation_energy_eV": 0.32, "mean_phonon_energy_meV": 30, "huang_rhys_factor": 10.5, "classical_barrier_to_nonradiative_capture_eV": 1.18, "emission_peak_if_radiative_eV": 1.23, "emission_width_at_300_K_eV": 0.32}}}, "DD-RSH-CAM": {"method": {"name": "DD-RSH-CAM supercell at one k-point, with the atoms relaxed from where r²SCAN left them after a search in PBEsol, and corrected for its size, with r²SCAN's changes of energy in a larger supercell of 96 atoms", "program": "Our DFT code, after the semilocal runs in VASP 6.6.1, with our own scripts for the search, the relaxations and the size correction", "known_error": "As it's run here, against 16 measured levels of s and p elements on a site (13 in Si or Ge), this method was 0.10 eV off on average, or 10% of the gap (42% at worst), and mostly too high, where guessing mid-gap is 31% off. That passed our mark. It gave no value for 2 more. The tests of the method as it's run here weren't blind: the calculation, and our rules for which values count, were refined after results on those cases had been seen, though nothing was fitted to them. Localised holes have come out over 1 eV too deep, which for Li in MgO is over 150% of the measured depth."}, "values": {"host_band_gap_eV": 2.26, "stable_charges": [0, -1, -2], "further_charges_may_be_stable": true, "transition_levels": [{"charges": "0/-1", "above_valence_band_eV": 0.44, "below_conduction_band_eV": 1.81, "doubt": "Its hole may be widely spread, which in so small a cell makes it too deep"}, {"charges": "-1/-2", "above_valence_band_eV": 0.68, "below_conduction_band_eV": 1.57}]}}}, "formation_energy_from_the_elements_in_mid_gap": {"about": "The guest comes from its element at 0 K, and any atom that it replaces returns to its own, so no compound limits their chemical potentials. The Fermi level is in the middle of HSE06's gap, and each method has its own lowest charge there. The elements have r²SCAN's structures and magnetic orders in each method, but for weak moments and moves worth under 0.05 eV, and any change that r²SCAN found in a larger supercell is added in each. Unless it's noted otherwise, the r²SCAN and rev-vdW-DF2 values are VASP's, shifted by our DFT code's difference from it on single points in r²SCAN. The HSE06 value comes from the same code and supercells as its levels, with no dispersion forces. The rev-vdW-DF2 value comes from single points in VASP on r²SCAN's structures and spins, at each charge within 0.5 eV of the lowest in r²SCAN. HSE06's and rev-vdW-DF2's formation energies haven't been checked against measurements.", "r²SCAN": {"program": "VASP, shifted towards our DFT code", "charge": -2, "energy_eV": 1.04}, "HSE06": {"program": "our DFT code", "charge": -2, "energy_eV": 1.15, "by_charge_with_fermi_level_at_valence_band_top_eV": {"0": 2.35, "−1": 2.7, "−2": 3.3}}, "rev-vdW-DF2": {"program": "VASP, shifted towards our DFT code", "charge": -2, "energy_eV": 0.9}, "agreement": {"on_the_sign": "they agree", "spread_eV": 0.25, "spread_as_percent_of_the_mean_size": 24}}, "explaining_quantities": {"about": "These are for the first supercell, and the charges that came out stable, except those whose energy is only an estimate. Each functional relaxes from the last one's structure, and stops once it's predicted to gain under 8 meV more (16 in r²SCAN, after its first step), so distances may be a few hundredths of an Å off its own minimum, or still the last one's. One k-point can split bonds that should be equal, by as much as 6% for a soft centre in a narrow gap, and so a splitting of that size doesn't show a real distortion. A guest's move off its site may be false too. Orbitals are Kohn–Sham ones at the supercell's one k-point, which misses the band edges, and count from that functional's own valence-band top with no correction for the cell's charge, so they aren't transition levels. The nearest atoms needn't all be bonded.", "host_band_edges_on_r²SCAN's_structure_with_the_mean_potentials_aligned": {"r²SCAN": {"valence_band_top_eV": 0.0, "conduction_band_bottom_eV": 1.87}, "HSE06": {"valence_band_top_eV": -0.21, "conduction_band_bottom_eV": 1.94}}, "host_static_permittivity_in_r²SCAN_principal_values": [11.2, 11.2, 11.2], "r²SCAN": {"moments_and_shares": "within VASP's atomic spheres", "nearest_atoms_of_the_replaced_atom_Å": {"As": [2.47, 2.47, 2.47, 2.47]}, "by_charge": {"0": {"no_atom_moved_in_this_functional": true, "nearest_atoms_Å": {"As": [2.5, 2.52, 2.53, 2.55]}, "guest_off_its_site_Å": 0.02, "largest_move_of_a_host_atom_Å": 0.15, "the_cell's_moment_μB": 2, "moment_on_the_guest_μB": 0.03, "highest_filled_orbital": {"percent_on_the_guest": 1}, "lowest_empty_orbital": {"eV": 0.07, "percent_on_the_guest": 3}}, "-1": {"nearest_atoms_Å": {"As": [2.45, 2.45, 2.51, 2.72]}, "guest_off_its_site_Å": 0.07, "largest_move_of_a_host_atom_Å": 0.23, "percent_of_the_trapped_carrier_on_the_guest": 3}, "-2": {"nearest_atoms_Å": {"As": [2.47, 2.47, 2.47, 2.48]}, "guest_off_its_site_Å": 0.01, "largest_move_of_a_host_atom_Å": 0.09, "the_cell's_moment_μB": 0, "highest_filled_orbital": {"eV": 0.02, "percent_on_the_guest": 4}, "lowest_empty_orbital": {"eV": 2.36, "percent_on_the_guest": 0}}}}, "HSE06": {"moments_and_shares": "Hirshfeld's and Voronoi's, in our DFT code", "nearest_atoms_of_the_replaced_atom_Å": {"As": [2.47, 2.47, 2.47, 2.47]}, "by_charge": {"+1": {"is_settled": false, "nearest_atoms_Å": {"As": [2.55, 2.56, 2.63, 2.77]}, "guest_off_its_site_Å": 0.19, "largest_move_of_a_host_atom_Å": 0.34, "the_cell's_moment_μB": 1, "moment_on_the_guest_μB": 0.03, "highest_filled_orbital": {"eV": -0.43, "percent_on_the_guest": 3}, "lowest_empty_orbital": {"eV": 0.34, "percent_on_the_guest": 7}}, "0": {"nearest_atoms_Å": {"As": [2.51, 2.53, 2.54, 2.57]}, "guest_off_its_site_Å": 0.01, "largest_move_of_a_host_atom_Å": 0.16, "the_cell's_moment_μB": 2, "moment_on_the_guest_μB": 0.06, "highest_filled_orbital": {"percent_on_the_guest": 4}, "lowest_empty_orbital": {"eV": 0.39, "percent_on_the_guest": 7}}, "-1": {"nearest_atoms_Å": {"As": [2.45, 2.45, 2.51, 2.71]}, "guest_off_its_site_Å": 0.07, "largest_move_of_a_host_atom_Å": 0.22, "the_cell's_moment_μB": 1, "moment_on_the_guest_μB": 0.03, "highest_filled_orbital": {"eV": -0.12, "percent_on_the_guest": 6}, "lowest_empty_orbital": {"eV": 0.55, "percent_on_the_guest": 7}}, "-2": {"nearest_atoms_Å": {"As": [2.47, 2.47, 2.47, 2.48]}, "guest_off_its_site_Å": 0.01, "largest_move_of_a_host_atom_Å": 0.08, "the_cell's_moment_μB": 0, "highest_filled_orbital": {"eV": -0.04, "percent_on_the_guest": 6}, "lowest_empty_orbital": {"eV": 2.65, "percent_on_the_guest": 1}}}}, "DD-RSH-CAM": {"moments_and_shares": "Hirshfeld's and Voronoi's, in our DFT code", "nearest_atoms_of_the_replaced_atom_Å": {"As": [2.47, 2.47, 2.47, 2.47]}, "by_charge": {"+4": {"is_settled": false, "nearest_atoms_Å": {"Al": [2.65, 2.67], "As": [2.67, 2.77, 2.77, 2.79, 2.86, 2.94, 2.95], "In": [2.68]}, "guest_off_its_site_Å": 2.46, "largest_move_of_a_host_atom_Å": 2.27, "the_cell's_moment_μB": 0, "highest_filled_orbital": {"eV": -0.63, "percent_on_the_guest": 1}, "lowest_empty_orbital": {"eV": 1.67, "percent_on_the_guest": 1}}, "+1": {"is_settled": false, "nearest_atoms_Å": {"As": [2.53, 2.55, 2.56, 2.68]}, "guest_off_its_site_Å": 0.15, "largest_move_of_a_host_atom_Å": 0.24, "the_cell's_moment_μB": 1, "moment_on_the_guest_μB": 0.03, "highest_filled_orbital": {"eV": -0.42, "percent_on_the_guest": 3}, "lowest_empty_orbital": {"eV": 0.32, "percent_on_the_guest": 6}}, "0": {"nearest_atoms_Å": {"As": [2.51, 2.52, 2.54, 2.56]}, "guest_off_its_site_Å": 0.01, "largest_move_of_a_host_atom_Å": 0.16, "the_cell's_moment_μB": 2, "moment_on_the_guest_μB": 0.07, "highest_filled_orbital": {"percent_on_the_guest": 4}, "lowest_empty_orbital": {"eV": 0.55, "percent_on_the_guest": 7}}, "-1": {"nearest_atoms_Å": {"As": [2.44, 2.44, 2.51, 2.7]}, "guest_off_its_site_Å": 0.07, "largest_move_of_a_host_atom_Å": 0.21, "the_cell's_moment_μB": 1, "moment_on_the_guest_μB": 0.03, "highest_filled_orbital": {"eV": -0.11, "percent_on_the_guest": 7}, "lowest_empty_orbital": {"eV": 0.68, "percent_on_the_guest": 7}}, "-2": {"nearest_atoms_Å": {"As": [2.47, 2.47, 2.47, 2.47]}, "guest_off_its_site_Å": 0.01, "largest_move_of_a_host_atom_Å": 0.09, "the_cell's_moment_μB": 0, "highest_filled_orbital": {"eV": -0.03, "percent_on_the_guest": 6}, "lowest_empty_orbital": {"eV": 2.75, "percent_on_the_guest": 1}}}}}, "structure": {"host": {"relaxed_in": "r²SCAN", "relaxed_by": "our DFT code", "cell": {"a": 5.781}, "sites": [["In", "1a", 0, 0, 0], ["Al", "3c", 0, 0.5, 0.5], ["As", "4e", 0.2605, 0.2605, 0.2605]], "starting_structure": "an ordered model of a disordered alloy, made by putting other elements into a structure from the Materials Project or the Crystallography Open Database and relaxing it with the learned potential PET-OMat"}, "defect_in_r²SCAN": {"supercell_vectors_Å": [[-5.781, -5.781, 5.781], [-5.781, 5.781, 5.781], [-5.781, 0.0, -11.561]], "the_16_nearest_atoms_from_the_guest_by_charge_Å": {"0": [["As", 1.64, -1.33, -1.34], ["As", -1.62, -1.35, 1.37], ["As", -1.63, 1.38, -1.35], ["As", 1.66, 1.38, 1.36], ["In", 0.01, -2.79, -2.79], ["In", 0.03, -2.8, 2.81], ["In", -0.02, 2.82, -2.81], ["In", 0.05, 2.82, 2.81], ["Al", -2.94, 0.01, -2.88], ["Al", -2.94, -2.89, 0.03], ["Al", -2.94, -0.01, 2.91], ["Al", -2.93, 2.92, 0.02], ["Al", 2.97, -2.89, -0.03], ["Al", 2.97, 0.0, 2.89], ["Al", 2.97, -0.01, -2.9], ["Al", 2.96, 2.92, -0.02]], "-1": [["As", -1.49, 1.39, -1.36], ["As", -1.49, -1.36, 1.39], ["As", 1.66, 1.33, 1.33], ["As", 1.75, -1.47, -1.47], ["In", 0.12, 2.82, 2.81], ["In", 0.02, -2.84, 2.86], ["In", 0.0, 2.88, -2.83], ["Al", -2.86, 0.08, -2.86], ["In", 0.02, -2.86, -2.85], ["Al", -2.86, -2.86, 0.09], ["Al", -2.84, 2.9, -0.03], ["Al", -2.85, -0.06, 2.9], ["Al", 2.98, 2.9, 0.03], ["Al", 2.99, 0.05, 2.9], ["Al", 3.03, 0.02, -2.91], ["Al", 3.03, -2.92, 0.02]], "-2": [["As", -1.54, 1.36, -1.37], ["As", 1.53, -1.39, -1.35], ["As", -1.52, -1.39, 1.36], ["As", 1.55, 1.36, 1.37], ["In", -0.04, 2.84, -2.84], ["In", 0.05, 2.84, 2.84], ["In", 0.07, -2.88, -2.85], ["In", -0.05, -2.88, 2.85], ["Al", -2.88, 2.87, -0.04], ["Al", 2.9, -0.07, -2.85], ["Al", -2.88, 0.04, -2.87], ["Al", -2.89, -0.07, 2.87], ["Al", 2.89, 2.87, 0.05], ["Al", 2.89, 0.04, 2.88], ["Al", -2.89, -2.9, 0.07], ["Al", 2.9, -2.9, -0.06]]}}}, "notes": {"on all the methods": ["Charges from +4 to −2 were calculated, in a supercell of 48 atoms whose images lie 10.0 Å apart. There, at one mean-value k-point, away from Γ, VASP relaxed 101 defect structures with PBEsol, and then, with r²SCAN, the best at each charge that the defect held. A relaxation stops, often at its first step in the second functional, once it is predicted to gain under 4 meV more in the first or 8 meV in the second (16 after its first step), and that gain is counted. One that runs out of steps may have up to 50 meV left. The size correction (after Kumagai and Oba) uses a static permittivity of 11.2. Of the structures in PBEsol, 68 began from random distortions, at charges of +4, +3, +2, +1, 0, −1 and −2, and 21 of these came to no usable end. Where PBEsol left other forms near the best there, the lowest few were relaxed in r²SCAN too. Last, five in PBEsol began from the best structure of a nearby charge. That stage found no clearly lower state that is counted.", "Only the nearest neighbours are listed, so longer bonds may be left out.", "Every value leaves out spin–orbit coupling, which in r²SCAN narrows the host's gap by 0.10 eV (5%).", "The host was relaxed with its symmetry kept. On a coarser k-mesh that both codes took, VASP's gap with the supercell's PAW files differs from our DFT code's in HSE06 by +0.001 eV (+0.0%), and in DD-RSH-CAM by +0.015 eV (+0.7%).", "DD-RSH-CAM's share of exact exchange comes from the electronic permittivity in r²SCAN, and wasn't made self-consistent. Fitted to the screening in the random-phase approximation on r²SCAN's bands, its inverse range is 1.19 Å⁻¹.", "The search can still miss a lower structure. In 91 settled defects of a random sample, twelve further random starting structures at each charge that they held lowered the least energy at some Fermi level by over 0.1 eV in 11, in r²SCAN's first supercell. The median of those falls was 0.4 eV (17% of the gap), and the largest 1.9 eV. Counting unstable charges too, 27 of 424 states fell by over 0.1 eV. This record's values include no such further random structures.", "To scale any error here, 0.1 eV is 4.6% of this crystal's gap in HSE06. The tests and other runs of ours that the methods' notes cite mostly used earlier builds of the programs."], "on r²SCAN": ["Aligned by the mean electrostatic potential, HSE06's valence-band top lies 0.21 eV below r²SCAN's, and its conduction-band bottom 0.07 eV above r²SCAN's, whose gap is 1.87 eV with the supercell's settings. Unless it is said below, a deep level stays put while those edges move, so its depth changes by that edge's shift.", "With r²SCAN, VASP also relaxed the states that are stable or nearly so in a larger supercell, of 96 atoms whose images lie 14.2 Å apart, and corrected them likewise. That changed their energies by +0.03 eV at +4, −0.14 eV at +3, −0.35 eV at +2, −0.46 eV at +1, −0.15 eV at 0, −0.05 eV at −1 with the hole trapped and 0.00 eV at −2. One more state was run in that cell, but at a charge of −1 in a form that isn't r²SCAN's stable one, a carrier that was held in the first cell didn't stay localised there by our test, which can be too strict, so its energy is less sure. The results include those changes, while the structures and the relaxation that follows a capture are the first cell's. Any other charge takes the change of the nearest one that was repeated without a trapped carrier. Counting from the valence-band top, the first cell alone gave (+4/0) at 0.01 eV; (0/−1) unsettled at 0.06 eV; (−1/−2) at 0.71 eV.", "The level (0/−1) isn't settled, since if the localised hole comes out too deep, it comes out too near the valence band. The crossing (0/−2) doesn't depend on that, and lies 0.46 eV above the valence-band top. At the level (−1/−2) the hole is localised on a single As (one with 2 Al, 1 In and 1 Li neighbours). Its energy is taken from the orbital that it empties, in the distorted cell with that orbital filled, since r²SCAN would spread it out, and moves with the valence-band top from r²SCAN to HSE06. At a charge of 0 the hole has a wide orbital made of the band's own states, so that hole's energy is counted from the valence-band top, and moves with it from r²SCAN to HSE06.", "At a charge of −2, it has 4 As at 2.47 Å, where Al had 4 As at 2.47 Å. At a charge of 0, with two unpaired electrons and 59% of the atoms' spin on four As, it has 4 As at 2.50 to 2.55 Å, where Al had 4 As at 2.47 Å. At a charge of −1 the defect has the localised hole. 45% of its orbital is on one As, with 19% in all on two more As nearby. The first As's 2 bonds to Al, of 2.42 Å, lengthen by 0.03 Å, its bond to Li, of 2.47 Å, lengthens by 0.25 Å, and its bond to In, of 2.57 Å, lengthens by 0.05 Å. The As moves 0.23 Å relative to those neighbours.", "At a charge of +2 it or the atoms near it can rearrange, but the best such structure that was found misses being stable by 0.15 eV where it comes nearest: it has 2 Al at 2.67 Å, 7 As at 2.67 to 2.97 Å and 1 In at 2.68 Å, where Al had 4 As at 2.47 Å, and lies 2.5 Å off the site, and one As atom has moved 2.3 Å towards the defect's site, and two As have formed a bond of 2.53 Å.", "These energies put the crystal 11 meV per atom above its competing phases of other formulas, which is within the functional's error, so it is taken as level with them, which narrows the chemical potentials' range or fixes them.", "The following capture's numbers are only for information, and aren't settled, since the carrier is loosely trapped, and in an earlier test in GaN such a one's emission came out 0.8 eV too low, or 23% of its gap. At a charge of −1 the defect can capture an electron from the conduction-band bottom, which frees 1.40 eV. The atoms then move, by 2.9 amu^½ Å in mass-weighted distance, and give 0.30 eV to phonons, so the emission peaks at 1.10 eV. Of that relaxation, 0.06 eV is the correction for the cell's size, mostly for the ions' polarisation beyond it. The motion and its forces are only those within the cell. By the forces that set off that motion, the phonons' mean energy is 31 meV, and so the Huang–Rhys factor is 9.7. That makes the band 0.23 eV wide at half its height in the cold, and 0.31 eV at 300 K. The two states' parabolas cross 0.99 eV up, which is the classical barrier to capture without light. Any error in HSE06's gap passes into these energies.", "These numbers aren't settled, and are only for information. Counted from the valence-band top, the runs put the level (0/−1) at 0.16 eV.", "With the Fermi level at the valence-band top, the formation energy is 2.42 eV at a charge of +4, 2.55 eV at +3 and 2.33 eV at +1. By these runs those charges are never stable, and in a larger cell the defect may not keep them.", "With the Fermi level less than 0.56 eV below the conduction-band bottom its energy is below zero, so it would form until it had pushed the Fermi level back.", "In GaN, two holes that spread as far over their neighbours as this one still came out about 0.2 eV too deep, or 6% of its gap, in the larger supercell. The charge −1 is stable by only 0.29 eV, which is within this method's error, so it may not be stable at all.", "The chemical potentials rest on energies at 0 K in r²SCAN, by our DFT code, of the elements, the host and any competing phases, each relaxed within its symmetry and searched for lower magnetic states in small cells. Those phases were picked from lists of known and predicted crystals by earlier calculations and learned potentials' estimates, so one may have been missed. Unmeasured cells that seem to be only the host with a little of the guest weren't counted.", "The potentials depend on a compound of which our lists have no measured structure. If it isn't really so stable, the defect would usually cost less."], "on HSE06": ["Our DFT code then relaxed the perfect cell and ten of the defect's structures in HSE06, on the same lattice. The perfect cell's atoms moved by up to 0.01 Å, which gained 0.00 eV, and the defect's structures were given the same moves beforehand. The valence-band top and the gap of 2.15 eV are HSE06's by our DFT code for the crystal's own cell, whose atoms were relaxed likewise, but on a k-mesh and with its symmetry kept. That hardly changed the gap.", "A carrier is widely spread in the hybrid. In so small a cell such a hole's exchange with itself and the size correction tend to make its level too deep, and it may really be shallow. The levels beside a charge of +1 aren't settled.", "A charge of +1 isn't counted, since its last carriers are probably the band's own, which only so small a cell holds near the defect.", "At each structure's end our DFT code searched for a lower electronic state, with the net spin free. The atoms were held in that search, so it can miss a state that is lower only once they have moved. For the states that count it found none more than 0.03 eV lower.", "With r²SCAN, VASP also relaxed the states that are stable or nearly so in a larger supercell, of 96 atoms whose images lie 14.2 Å apart, and corrected them likewise. That changed their energies by +0.03 eV at +4, −0.14 eV at +3, −0.35 eV at +2, −0.46 eV at +1, −0.15 eV at 0, −0.05 eV at −1 and 0.00 eV at −2. One more state was run in that cell, but at a charge of −1 in a form that isn't r²SCAN's stable one, a carrier that was held in the first cell didn't stay localised there by our test, which can be too strict, so its energy is less sure. HSE06 wasn't run in that cell, and its energies at those charges are given the same changes. Any other charge takes the change of the nearest one that was repeated without a trapped carrier. Where its own hole is spread and not trapped, that state takes the change of the one without it.", "As the Fermi level rises through the gap, the defect's charge seems to go from +1 to 0, then −1, then −2. (+1/0) isn't settled, and came out 0.06 eV above the valence-band top and 2.09 eV below the conduction-band bottom. (0/−1) lies 0.34 eV above the valence-band top and 1.81 eV below the conduction-band bottom. (−1/−2) lies 0.60 eV above the valence-band top and 1.55 eV below the conduction-band bottom.", "Counting from the valence-band top, the study from r²SCAN's energies, in the same gap, has (0/−1) unsettled at 0.16 eV; (−1/−2) at 0.75 eV. That study's energy at a charge of −1 isn't plain r²SCAN's, whose self-interaction tends to spread a carrier. The trapped hole's energy is taken from its orbital, as calculated in the same structure without that carrier.", "At a charge of −2, it has 4 As at 2.47 Å, where Al had 4 As at 2.47 Å. At a charge of −1, with one unpaired electron and 46% of the atoms' spin on one As, it has 4 As at 2.45 to 2.71 Å, where Al had 4 As at 2.47 Å. At a charge of 0, with two unpaired electrons and 58% of the atoms' spin on four As, it has 4 As at 2.51 to 2.57 Å, where Al had 4 As at 2.47 Å. At a charge of +1, with one unpaired electron and 64% of the atoms' spin on four As, it has 4 As at 2.55 to 2.77 Å, where Al had 4 As at 2.47 Å.", "At a charge of +4 it can rearrange, but the best such structure that was found misses being stable by 0.06 eV where it comes nearest: it has 2 Al at 2.66 Å, 7 As at 2.66 to 2.94 Å and 1 In at 2.67 Å, where Al had 4 As at 2.47 Å, and lies 2.5 Å off the site, and one As atom has moved 2.3 Å towards the defect's site, and two As have formed a bond of 2.50 Å.", "The defect's own relaxation in HSE06 gained 0.02 eV at +4, 0.01 eV at +3, 0.02 eV at +2, 0.05 eV at +1, 0.01 eV at 0, 0.01 eV at −1 and 0.01 eV at −2. At a charge of +1 a carrier has a wide orbital, which in so small a cell gains up to 0.11 eV too much by exchange with itself, so it may be bound that much less. With self-interaction taken out, the study in r²SCAN traps a hole 0.75 eV from the valence-band top, at a charge of −1. Methods can differ by half an eV or more on such a carrier, even on one structure.", "At a charge of −1 the defect can capture an electron from the conduction-band bottom, which frees 1.55 eV. The atoms then move, by 3.1 amu^½ Å in mass-weighted distance, and give 0.32 eV to phonons, so the emission peaks at 1.23 eV. Of that relaxation, 0.05 eV is the correction for the cell's size, mostly for the ions' polarisation beyond it. The motion and its forces are only those within the cell. By the forces that set off that motion, the phonons' mean energy is 30 meV, and so the Huang–Rhys factor is 11. That makes the band 0.23 eV wide at half its height in the cold, and 0.32 eV at 300 K. The two states' parabolas cross 1.2 eV up, which is the classical barrier to capture without light. Any error in HSE06's gap passes into these energies. Stiff modes rule the phonons' mean energy, so the Huang–Rhys factor is a lower bound. This hybrid's light, as it's calculated here, wasn't checked against measurement. In r²SCAN a carrier at a charge of −1 didn't stay localised in the larger supercell. The hybrid wasn't run there, so the first cell's small size may be what holds its own, and this capture's numbers are less sure.", "The search can miss holes that are trapped on separate anions, and the hybrid was given a further start for them only where its notes say so, on one choice of atoms. So a state with several holes may lie lower than any here, by some tenths of an eV or more, which would move or add levels on the valence band's side."], "on DD-RSH-CAM": ["Our DFT code then relaxed the perfect cell and ten of the defect's structures in DD-RSH-CAM, on the same lattice. The perfect cell's atoms hardly moved. The valence-band top and the gap of 2.26 eV are DD-RSH-CAM's by our DFT code for the crystal's own cell, whose atoms were relaxed likewise, but on a k-mesh and with its symmetry kept. That hardly changed the gap. DD-RSH-CAM's share of exact exchange falls from 100% at short range to 11% at long range, which is the inverse of the crystal's electronic permittivity, and is half way between at 0.4 Å.", "A carrier is widely spread in the hybrid. In so small a cell such a hole's exchange with itself and the size correction tend to make its level too deep, and it may really be shallow. The levels beside a charge of +1 aren't settled.", "A charge of +1 or +4 isn't counted, since its last carriers are probably the band's own, which only so small a cell holds near the defect.", "At each structure's end our DFT code searched for a lower electronic state, with the net spin free. The atoms were held in that search, so it can miss a state that is lower only once they have moved. For the states that count it found none more than 0.03 eV lower.", "With r²SCAN, VASP also relaxed the states that are stable or nearly so in a larger supercell, of 96 atoms whose images lie 14.2 Å apart, and corrected them likewise. That changed their energies by +0.03 eV at +4, −0.14 eV at +3, −0.35 eV at +2, −0.46 eV at +1, −0.15 eV at 0, −0.05 eV at −1 and 0.00 eV at −2. One more state was run in that cell, but at a charge of −1 in a form that isn't r²SCAN's stable one, a carrier that was held in the first cell didn't stay localised there by our test, which can be too strict, so its energy is less sure. DD-RSH-CAM wasn't run in that cell, and its energies at those charges are given the same changes. Any other charge takes the change of the nearest one that was repeated without a trapped carrier. Where its own hole is spread and not trapped, that state takes the change of the one without it.", "As the Fermi level rises through the gap, the defect's charge seems to go from +4 to +1, then 0, then −1, then −2. (+4/+1) isn't settled, and came out 0.03 eV above the valence-band top and 2.23 eV below the conduction-band bottom.", "Counting from the valence-band top, the study from r²SCAN's energies, in HSE06's gap of 2.2 eV, has (0/−1) unsettled at 0.16 eV; (−1/−2) at 0.75 eV. That puts (−1/−2) 1.40 eV below HSE06's conduction-band bottom. That study's energy at a charge of −1 isn't plain r²SCAN's, whose self-interaction tends to spread a carrier. The trapped hole's energy is taken from its orbital, as calculated in the same structure without that carrier.", "At a charge of −2, it has 4 As at 2.47 Å, where Al had 4 As at 2.47 Å. At a charge of −1, with one unpaired electron and 44% of the atoms' spin on one As, it has 4 As at 2.44 to 2.70 Å, where Al had 4 As at 2.47 Å. At a charge of 0, with two unpaired electrons and 58% of the atoms' spin on four As, it has 4 As at 2.51 to 2.56 Å, where Al had 4 As at 2.47 Å. At a charge of +1, with one unpaired electron and 61% of the atoms' spin on four As, it has 4 As at 2.53 to 2.68 Å, where Al had 4 As at 2.47 Å. At a charge of +4, it has 2 Al at 2.66 Å, 7 As at 2.67 to 2.95 Å and 1 In at 2.68 Å, where Al had 4 As at 2.47 Å, and lies 2.5 Å off the site, and one As atom has moved 2.3 Å towards the defect's site, and two As have formed a bond of 2.50 Å.", "At a charge of +2 it can rearrange, but the best such structure that was found misses being stable by 0.02 eV where it comes nearest: it has 2 Al at 2.67 Å, 7 As at 2.67 to 2.96 Å and 1 In at 2.69 Å, where Al had 4 As at 2.47 Å, and lies 2.5 Å off the site, and one As atom has moved 2.3 Å towards the defect's site, and two As have formed a bond of 2.51 Å.", "The defect's own relaxation in DD-RSH-CAM gained 0.01 eV at +4, 0.01 eV at +3, 0.02 eV at +2, 0.02 eV at +1, 0.01 eV at 0, 0.01 eV at −1 and 0.00 eV at −2. At a charge of +1 a carrier has a wide orbital, which in so small a cell gains up to 0.20 eV too much by exchange with itself, so it may be bound that much less. With self-interaction taken out, the study in r²SCAN traps a hole 0.75 eV from the valence-band top, at a charge of −1. Methods can differ by half an eV or more on such a carrier, even on one structure.", "Of that relaxation, 0.05 eV is the correction for the cell's size, mostly for the ions' polarisation beyond it. The motion and its forces are only those within the cell. By the forces that set off that motion, the phonons' mean energy is 30 meV, and so the Huang–Rhys factor is 10.0. That makes the band 0.23 eV wide at half its height in the cold, and 0.31 eV at 300 K. The two states' parabolas cross 1.3 eV up, which is the classical barrier to capture without light. Any error in DD-RSH-CAM's gap passes into these energies. Stiff modes rule the phonons' mean energy, so the Huang–Rhys factor is a lower bound. This hybrid's light, as it's calculated here, wasn't checked against measurement. In r²SCAN a carrier at a charge of −1 didn't stay localised in the larger supercell. The hybrid wasn't run there, so the first cell's small size may be what holds its own, and this capture's numbers are less sure.", "That near the valence-band top, and at so high a charge, (+4/+1) may not lie in the gap at all, given the error of the correction for the cell's size.", "The search can miss holes that are trapped on separate anions, and the hybrid was given a further start for them only where its notes say so, on one choice of atoms. So a state with several holes may lie lower than any here, by some tenths of an eV or more, which would move or add levels on the valence band's side.", "At a charge of +4 it has moved so far that it is really an interstitial beside a vacancy.", "This Li has no valence electron left to give once the defect's charge is −2, so at +4 the further holes are on the host's atoms."]}, "run_times": ["HSE06 single point, with a search for lower states, in our DFT code, 2 runs (48 atoms): 124 to 141 s each on 8 vCPUs (AMD EPYC, Intel Xeon).", "HSE06 relaxation, with a search for lower states, in our DFT code, 11 runs (48 atoms): 80 to 1,460 s each on 8 vCPUs (AMD EPYC, Intel Xeon).", "HSE06 band edges of the host in our DFT code, 2 runs (8 atoms): 7 to 12 s each on 16 vCPUs (AMD EPYC).", "HSE06 relaxation of the host's own cell in our DFT code (8 atoms): 13 s on 8 vCPUs (AMD EPYC).", "DD-RSH-CAM single point, with a search for lower states, in our DFT code, 2 runs (48 atoms): 94 to 121 s each on 8 vCPUs (AMD EPYC).", "DD-RSH-CAM relaxation, with a search for lower states, in our DFT code, 11 runs (48 atoms): 56 to 2,027 s each on 8 vCPUs (AMD EPYC, Intel Xeon).", "DD-RSH-CAM band edges of the host in our DFT code, 2 runs (8 atoms): 8 to 15 s each on 16 vCPUs (AMD EPYC).", "DD-RSH-CAM relaxation of the host's own cell in our DFT code (8 atoms): 19 s on 8 vCPUs (AMD EPYC).", "HSE06 single point of a reference in our DFT code, 2 runs (1 atoms): 7 to 11 s each on 8 vCPUs (AMD EPYC).", "r²SCAN single point, with a search for lower states, in our DFT code, 4 runs (48 atoms): 37 to 135 s each on 8 vCPUs (AMD EPYC, Intel Xeon).", "r²SCAN single point of a reference in our DFT code, 2 runs (1 atoms): 2 to 3 s each on 8 vCPUs (AMD EPYC)."]}